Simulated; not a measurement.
{"formula": "Ag3PTe4", "space_group": "Pmn2_1", "property": "electric field gradients and quadrupole couplings", "method": {"name": "r²SCAN+rVV10", "program": "dft", "known_error": "In our tests on 74 crystals, 83 quadrupole couplings of various elements lay typically 10% from the measured ones, and within 25% four times in five, though small ones can be far off."}, "notes": ["The gradients are for atoms at rest. Vzz is the tensor's principal value of largest size. A site's number counts its element's sites in the structure's order.", "Spin–orbit coupling is left out, which can move the gradients at and beside Te. In our tests it moved some heavy elements' by next to nothing, and Bi's in Bi₂Se₃ by over half.", "The remaining notes are on the crystal's structure and ground state.", "The ground state's two gaps alone don't show whether spin–orbit coupling has inverted the bands.", "r²SCAN+rVV10 puts Cu's and Ag's filled d levels too high, so such a compound's gap is typically 0.6 to 1.1 eV too narrow, and can close.", "With spin–orbit coupling a gap in r²SCAN+rVV10 is usually too narrow, unless the bands are inverted, so it needn't be nearer the real one than the gap without."], "caution": "Some of these results are doubtful; see the notes after them.", "structure": {"cell": {"a": 8.651, "b": 7.583, "c": 7.243}, "sites": [["Ag", "2a", 0, 0.1494, 0], ["Ag", "4b", 0.2335, 0.3052, 0.4507], ["P", "2a", 0, 0.819, 0.4723], ["Te", "2a", 0, 0.1173, 0.6102], ["Te", "2a", 0, 0.8065, 0.1286], ["Te", "4b", 0.2344, 0.6547, 0.5783]], "relaxed_in": "r²SCAN+rVV10", "starting_structure": "a calculated one from the Open Quantum Materials Database"}, "values": {"sites": {"Ag1": {"Vzz_1e21_V_per_m2": 3.94, "asymmetry": 0.04, "Vzz_axis": "at 88° to its shortest bond (to Te)"}, "Ag2": {"Vzz_1e21_V_per_m2": -5.4, "asymmetry": 0.8, "Vzz_axis": "at 21° to its shortest bond (to Te)"}, "P": {"Vzz_1e21_V_per_m2": 0.31, "asymmetry": 0.68}, "Te1": {"Vzz_1e21_V_per_m2": 72.1, "asymmetry": 0.18}, "Te2": {"Vzz_1e21_V_per_m2": 72.8, "asymmetry": 0.07}, "Te3": {"Vzz_1e21_V_per_m2": 68.1, "asymmetry": 0.12}}}, "ground_state": {"method": "r²SCAN+rVV10", "program": "dft", "energy_above_hull_meV_per_atom": 83, "magnetic_order": "none"}, "notes_on_the_results": {"notes": ["By Löwdin's projections, Ag1's d orbitals hold 9.89 electrons, and dxy + dx²−y² − (dxz + dyz)/2 − dz² is 0.00, with z along the axis of Vzz; Ag2's d orbitals hold 9.88 electrons, and dxy + dx²−y² − (dxz + dyz)/2 − dz² is 0.00, with z along the axis of Vzz. These counts move charge from anions to cations, so they compare only between sites with like neighbours, and to about 0.03 electron. A positive imbalance makes Vzz more positive, but uneven p orbitals, which aren't counted, often outweigh it.", "Where the asymmetry is near 1, Vzz's sign and axis say little."]}, "run_times": {"this_property": ["r²SCAN+rVV10 single point with electric field gradients (16 atoms, 96 k-points): 23 s on 16 vCPUs (AMD EPYC).", "r²SCAN+rVV10 single point (16 atoms, 96 k-points): 40 s on 16 vCPUs (Intel Xeon).", "Together these used 17 vCPU-minutes."]}}